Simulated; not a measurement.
{"formula": "Cs4PtP2", "space_group": "R-3m", "property": "effective masses", "method": {"name": "r²SCAN+rVV10 without spin–orbit coupling or phonons, as the bare bands' conductivity masses, averaged over each edge's carriers at 300 K", "program": "The DFT code and BoltzTraP2 26.3.1", "known_error": "We have no test on magnets or on bands as narrow as its holes', whose masses depend strongly on the functional, and whose real carriers often hop as small polarons."}, "notes": ["A carrier's mass is the harmonic mean over directions.", "The distance to the next band is the least at one k-point, among the states within 0.1 eV of the edge.", "The masses are averaged over magnetic domains.", "Spin–orbit coupling on its heavy atoms can change the masses markedly.", "The moments are held in their order, which a real crystal may have lost at 300 K. Another order, even of nearly the same energy, can halve or double a heavy mass.", "The remaining notes are on the crystal's structure and ground state.", "A non-collinear magnetic order, of which none was calculated, may be lower.", "Without a U, the gap in r²SCAN+rVV10 of a compound with moments on an open d shell can be several times too narrow.", "The magnetic orders were compared without spin–orbit coupling, which is strong on Pt, and can change which is lowest.", "r²SCAN+rVV10 can choose the wrong magnetic order, or give one to a crystal that really has none."], "caution": "Some of these results are doubtful; see the notes after them.", "values": {"electron_mass_mₑ": 1.6, "electron_masses_by_direction_mₑ": {"in the ab plane": 2.5, "along c": 0.98}, "electron_density_of_states_mass_mₑ": 1.7, "effective_density_of_conduction_states_at_300_K_per_cm3": 5.4e+19, "distance_to_the_next_conduction_band_of_its_spin_eV": 0.16, "hole_mass_mₑ": 3.9, "hole_masses_by_direction_mₑ": {"in the ab plane": 4.7, "along c": 2.8}, "hole_density_of_states_mass_mₑ": 4.1, "effective_density_of_valence_states_at_300_K_per_cm3": 2.1e+20, "distance_to_the_next_valence_band_of_its_spin_eV": 0.04}, "structure": {"cell": {"a": 6.036, "c": 27.31}, "sites": [["Cs", "6c", 0, 0, 0.2124], ["Cs", "6c", 0, 0, 0.3714], ["Pt", "3a", 0, 0, 0], ["P", "6c", 0, 0, 0.0822]], "relaxed_in": "r²SCAN+rVV10", "starting_structure": "a calculated one, made by putting other elements into a structure from the Materials Project or the Crystallography Open Database and relaxing it with the learned potential PET-OMat"}, "ground_state": {"method": "r²SCAN+rVV10", "program": "dft", "energy_above_hull_meV_per_atom": 21, "magnetic_order": "antiferromagnetic"}, "notes_on_the_results": {"notes": ["The gap of these bands, 0.48 eV, is well under HSE06's, 0.99, but HSE06 can overstate the gaps of such compounds, so either may be the nearer.", "The real crystal may be a metal, without these band edges.", "The magnetic cell is twice as large as the crystal's primitive cell. That folds the bands, so the next band can be the same one, brought from another wavevector.", "The remaining notes are on the crystal's structure and ground state.", "In its magnetic order, a distortion strains the crystal by up to 0.2%, which is averaged out in the structure that is given."]}, "run_times": {"this_property": ["r²SCAN+rVV10 single point with band energies, 5 runs (14 atoms, 100 k-points, spin-polarised): from 33 s (bands at 33 k-points) to 2.5 min (bands at 320 k-points) on 16 vCPUs, summing to 7.3 min.", "BoltzTraP2, band interpolation and Boltzmann transport (14 atoms, 8 bands, 485 irreducible k-points): 3 s on 4 vCPUs (AMD EPYC).", "Together these used 1.9 vCPU-hours."]}}